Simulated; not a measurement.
{"series": "dissociative adsorption, as the cover of the other sites changes (reaction: PH₂C(CH₃)₃(g) → PHC(CH₃)₃* + H*; crystal: Si; face: (001)-2×1; at neighbouring atoms of two dimers in one row (bare Si and bare Si))", "what_changes": "the cover of the other sites", "about": "These values are gathered from the members' own records, and the series may have further members that aren't given here. A pair of members is compared in the methods that have both. The methods disagree on it if two put it in opposite orders, each by more than any stated margin, and it's otherwise too close to tell if one is within that margin. Signs are counted likewise. A percentage is null where the mean size is within the margin. Agreement between methods doesn't show that they're right.", "quantities": [{"quantity": "the barrier from the lowest earlier minimum on the surface to the saddle, in eV", "methods_and_checks": ["Plane-wave PAW DFT on slabs in the DFT code, with no zero-point terms. A learned potential proposed the structures, r²SCAN+rVV10 converged them, and any other method is a single point on those. This sort of step missed our check against measurements. Against 3 measured activation energies of hydrides' and HCl's sticking on Si(001) and Ge(001), with zero-point terms added and the lowest of our mechanisms for each, r²SCAN+rVV10 was off by 0.33 eV on average (98% of their mean size), and too low in each. On the same structures the error was 0.26 eV (77%) in HSE06-D3(BJ), 0.21 eV (62%) in rev-vdW-DF2, 0.19 eV (57%) in RPBE. An apparent activation energy of sticking is only a rough measure of the saddle's energy from the gas. RPBE has no dispersion term, so can put a state that dispersion binds, as it does a large adsorbed molecule, far too high. The methods' agreement is therefore also counted without it."], "members": [{"member": "H", "r²SCAN+rVV10": 0.18, "HSE06-D3(BJ)": 0.22, "rev-vdW-DF2": 0.17, "RPBE": 0.07, "ωB97M-V": 0.46}, {"member": "none", "note": "Its own record lists a doubt.", "r²SCAN+rVV10": 0.67, "HSE06-D3(BJ)": 0.8, "rev-vdW-DF2": 0.62, "RPBE": 0.38}], "agreement": {"margin": 0.03, "all methods but RPBE": {"on_each_member's_sign": {"agree": 2, "disagree": 0}, "on_each_pair's_order": {"agree": 1, "disagree": 0}}, "all methods": {"on_each_member's_sign": {"agree": 2, "disagree": 0}, "on_each_pair's_order": {"agree": 1, "disagree": 0}}, "HSE06-D3(BJ) against r²SCAN+rVV10": {"on_each_member's_sign": {"agree": 2, "disagree": 0}, "on_each_pair's_order": {"agree": 1, "disagree": 0}, "mean_difference": 0.085, "mean_absolute_difference_as_percent_of_the_mean_size": 20.0, "mean_absolute_difference_in_changes_between_members_as_percent_of_their_mean_size": 18.4}, "rev-vdW-DF2 against r²SCAN+rVV10": {"on_each_member's_sign": {"agree": 2, "disagree": 0}, "on_each_pair's_order": {"agree": 1, "disagree": 0}, "mean_difference": -0.03, "mean_absolute_difference_as_percent_of_the_mean_size": 7.1, "mean_absolute_difference_in_changes_between_members_as_percent_of_their_mean_size": 8.2}, "RPBE against r²SCAN+rVV10": {"on_each_member's_sign": {"agree": 2, "disagree": 0}, "on_each_pair's_order": {"agree": 1, "disagree": 0}, "mean_difference": -0.2, "mean_absolute_difference_as_percent_of_the_mean_size": 47.1, "mean_absolute_difference_in_changes_between_members_as_percent_of_their_mean_size": 36.7}}}, {"quantity": "the largest rise on the whole way from the reactants to the products, any desorption included, in eV", "methods_and_checks": ["Plane-wave PAW DFT on slabs in the DFT code, with no zero-point terms. A learned potential proposed the structures, r²SCAN+rVV10 converged them, and any other method is a single point on those. This sort of step missed our check against measurements. Against 3 measured activation energies of hydrides' and HCl's sticking on Si(001) and Ge(001), with zero-point terms added and the lowest of our mechanisms for each, r²SCAN+rVV10 was off by 0.33 eV on average (98% of their mean size), and too low in each. On the same structures the error was 0.26 eV (77%) in HSE06-D3(BJ), 0.21 eV (62%) in rev-vdW-DF2, 0.19 eV (57%) in RPBE. An apparent activation energy of sticking is only a rough measure of the saddle's energy from the gas. RPBE has no dispersion term, so can put a state that dispersion binds, as it does a large adsorbed molecule, far too high. The methods' agreement is therefore also counted without it."], "members": [{"member": "H", "r²SCAN+rVV10": 0.18, "HSE06-D3(BJ)": 0.22, "rev-vdW-DF2": 0.17, "RPBE": 0.07, "ωB97M-V": 0.46}, {"member": "none", "note": "Its own record lists a doubt.", "r²SCAN+rVV10": 0.67, "HSE06-D3(BJ)": 0.8, "rev-vdW-DF2": 0.62, "RPBE": 0.38}], "agreement": {"margin": 0.03, "all methods but RPBE": {"on_each_member's_sign": {"agree": 2, "disagree": 0}, "on_each_pair's_order": {"agree": 1, "disagree": 0}}, "all methods": {"on_each_member's_sign": {"agree": 2, "disagree": 0}, "on_each_pair's_order": {"agree": 1, "disagree": 0}}, "HSE06-D3(BJ) against r²SCAN+rVV10": {"on_each_member's_sign": {"agree": 2, "disagree": 0}, "on_each_pair's_order": {"agree": 1, "disagree": 0}, "mean_difference": 0.085, "mean_absolute_difference_as_percent_of_the_mean_size": 20.0, "mean_absolute_difference_in_changes_between_members_as_percent_of_their_mean_size": 18.4}, "rev-vdW-DF2 against r²SCAN+rVV10": {"on_each_member's_sign": {"agree": 2, "disagree": 0}, "on_each_pair's_order": {"agree": 1, "disagree": 0}, "mean_difference": -0.03, "mean_absolute_difference_as_percent_of_the_mean_size": 7.1, "mean_absolute_difference_in_changes_between_members_as_percent_of_their_mean_size": 8.2}, "RPBE against r²SCAN+rVV10": {"on_each_member's_sign": {"agree": 2, "disagree": 0}, "on_each_pair's_order": {"agree": 1, "disagree": 0}, "mean_difference": -0.2, "mean_absolute_difference_as_percent_of_the_mean_size": 47.1, "mean_absolute_difference_in_changes_between_members_as_percent_of_their_mean_size": 36.7}}}, {"quantity": "the saddle's energy from the gas, in eV", "methods_and_checks": ["Plane-wave PAW DFT on slabs in the DFT code, with no zero-point terms. A learned potential proposed the structures, r²SCAN+rVV10 converged them, and any other method is a single point on those. This sort of step missed our check against measurements. Against 3 measured activation energies of hydrides' and HCl's sticking on Si(001) and Ge(001), with zero-point terms added and the lowest of our mechanisms for each, r²SCAN+rVV10 was off by 0.33 eV on average (98% of their mean size), and too low in each. On the same structures the error was 0.26 eV (77%) in HSE06-D3(BJ), 0.21 eV (62%) in rev-vdW-DF2, 0.19 eV (57%) in RPBE. An apparent activation energy of sticking is only a rough measure of the saddle's energy from the gas. RPBE has no dispersion term, so can put a state that dispersion binds, as it does a large adsorbed molecule, far too high. The methods' agreement is therefore also counted without it."], "members": [{"member": "H", "r²SCAN+rVV10": -1.35, "HSE06-D3(BJ)": -1.54, "rev-vdW-DF2": -1.41, "RPBE": -0.66, "ωB97M-V": -1.36}, {"member": "none", "note": "Its own record lists a doubt.", "r²SCAN+rVV10": -1.28, "HSE06-D3(BJ)": -1.34, "rev-vdW-DF2": -1.12, "RPBE": -0.39}], "agreement": {"margin": 0.03, "all methods but RPBE": {"on_each_member's_sign": {"agree": 2, "disagree": 0}, "on_each_pair's_order": {"agree": 1, "disagree": 0}}, "all methods": {"on_each_member's_sign": {"agree": 2, "disagree": 0}, "on_each_pair's_order": {"agree": 1, "disagree": 0}}, "HSE06-D3(BJ) against r²SCAN+rVV10": {"on_each_member's_sign": {"agree": 2, "disagree": 0}, "on_each_pair's_order": {"agree": 1, "disagree": 0}, "mean_difference": -0.125, "mean_absolute_difference_as_percent_of_the_mean_size": 9.5, "mean_absolute_difference_in_changes_between_members_as_percent_of_their_mean_size": 185.7}, "rev-vdW-DF2 against r²SCAN+rVV10": {"on_each_member's_sign": {"agree": 2, "disagree": 0}, "on_each_pair's_order": {"agree": 1, "disagree": 0}, "mean_difference": 0.05, "mean_absolute_difference_as_percent_of_the_mean_size": 8.4, "mean_absolute_difference_in_changes_between_members_as_percent_of_their_mean_size": 314.3}, "RPBE against r²SCAN+rVV10": {"on_each_member's_sign": {"agree": 2, "disagree": 0}, "on_each_pair's_order": {"agree": 1, "disagree": 0}, "mean_difference": 0.79, "mean_absolute_difference_as_percent_of_the_mean_size": 60.1, "mean_absolute_difference_in_changes_between_members_as_percent_of_their_mean_size": 285.7}}}, {"quantity": "the adsorption energy, in eV", "methods_and_checks": ["Plane-wave PAW DFT on slabs in the DFT code, with no zero-point terms. A learned potential proposed the structures, r²SCAN+rVV10 converged them, and any other method is a single point on those. This sort of step missed our check against measurements. Against 3 measured activation energies of hydrides' and HCl's sticking on Si(001) and Ge(001), with zero-point terms added and the lowest of our mechanisms for each, r²SCAN+rVV10 was off by 0.33 eV on average (98% of their mean size), and too low in each. On the same structures the error was 0.26 eV (77%) in HSE06-D3(BJ), 0.21 eV (62%) in rev-vdW-DF2, 0.19 eV (57%) in RPBE. An apparent activation energy of sticking is only a rough measure of the saddle's energy from the gas. RPBE has no dispersion term, so can put a state that dispersion binds, as it does a large adsorbed molecule, far too high. The methods' agreement is therefore also counted without it."], "members": [{"member": "H", "r²SCAN+rVV10": -1.53, "HSE06-D3(BJ)": -1.76, "rev-vdW-DF2": -1.58, "RPBE": -0.74, "ωB97M-V": -1.82}, {"member": "none", "note": "Its own record lists a doubt.", "r²SCAN+rVV10": -1.95, "HSE06-D3(BJ)": -2.14, "rev-vdW-DF2": -1.74, "RPBE": -0.78}], "agreement": {"margin": 0.03, "all methods but RPBE": {"on_each_member's_sign": {"agree": 2, "disagree": 0}, "on_each_pair's_order": {"agree": 1, "disagree": 0}}, "all methods": {"on_each_member's_sign": {"agree": 2, "disagree": 0}, "on_each_pair's_order": {"agree": 1, "disagree": 0}}, "HSE06-D3(BJ) against r²SCAN+rVV10": {"on_each_member's_sign": {"agree": 2, "disagree": 0}, "on_each_pair's_order": {"agree": 1, "disagree": 0}, "mean_difference": -0.21, "mean_absolute_difference_as_percent_of_the_mean_size": 12.1, "mean_absolute_difference_in_changes_between_members_as_percent_of_their_mean_size": 9.5}, "rev-vdW-DF2 against r²SCAN+rVV10": {"on_each_member's_sign": {"agree": 2, "disagree": 0}, "on_each_pair's_order": {"agree": 1, "disagree": 0}, "mean_difference": 0.08, "mean_absolute_difference_as_percent_of_the_mean_size": 7.5, "mean_absolute_difference_in_changes_between_members_as_percent_of_their_mean_size": 61.9}, "RPBE against r²SCAN+rVV10": {"on_each_member's_sign": {"agree": 2, "disagree": 0}, "on_each_pair's_order": {"agree": 1, "disagree": 0}, "mean_difference": 0.98, "mean_absolute_difference_as_percent_of_the_mean_size": 56.3, "mean_absolute_difference_in_changes_between_members_as_percent_of_their_mean_size": 90.5}}}, {"quantity": "the reaction energy, in eV", "methods_and_checks": ["Plane-wave PAW DFT on slabs in the DFT code, with no zero-point terms. A learned potential proposed the structures, r²SCAN+rVV10 converged them, and any other method is a single point on those. This sort of step missed our check against measurements. Against 3 measured activation energies of hydrides' and HCl's sticking on Si(001) and Ge(001), with zero-point terms added and the lowest of our mechanisms for each, r²SCAN+rVV10 was off by 0.33 eV on average (98% of their mean size), and too low in each. On the same structures the error was 0.26 eV (77%) in HSE06-D3(BJ), 0.21 eV (62%) in rev-vdW-DF2, 0.19 eV (57%) in RPBE. An apparent activation energy of sticking is only a rough measure of the saddle's energy from the gas. RPBE has no dispersion term, so can put a state that dispersion binds, as it does a large adsorbed molecule, far too high. The methods' agreement is therefore also counted without it."], "members": [{"member": "H", "r²SCAN+rVV10": -2.69, "HSE06-D3(BJ)": -2.84, "rev-vdW-DF2": -2.67, "RPBE": -1.81, "ωB97M-V": -3.09}, {"member": "none", "note": "Its own record lists a doubt.", "r²SCAN+rVV10": -2.51, "HSE06-D3(BJ)": -2.55, "rev-vdW-DF2": -2.09, "RPBE": -1.16}], "agreement": {"margin": 0.03, "all methods but RPBE": {"on_each_member's_sign": {"agree": 2, "disagree": 0}, "on_each_pair's_order": {"agree": 1, "disagree": 0}}, "all methods": {"on_each_member's_sign": {"agree": 2, "disagree": 0}, "on_each_pair's_order": {"agree": 1, "disagree": 0}}, "HSE06-D3(BJ) against r²SCAN+rVV10": {"on_each_member's_sign": {"agree": 2, "disagree": 0}, "on_each_pair's_order": {"agree": 1, "disagree": 0}, "mean_difference": -0.095, "mean_absolute_difference_as_percent_of_the_mean_size": 3.7, "mean_absolute_difference_in_changes_between_members_as_percent_of_their_mean_size": 61.1}, "rev-vdW-DF2 against r²SCAN+rVV10": {"on_each_member's_sign": {"agree": 2, "disagree": 0}, "on_each_pair's_order": {"agree": 1, "disagree": 0}, "mean_difference": 0.22, "mean_absolute_difference_as_percent_of_the_mean_size": 8.5, "mean_absolute_difference_in_changes_between_members_as_percent_of_their_mean_size": 222.2}, "RPBE against r²SCAN+rVV10": {"on_each_member's_sign": {"agree": 2, "disagree": 0}, "on_each_pair's_order": {"agree": 1, "disagree": 0}, "mean_difference": 1.11, "mean_absolute_difference_as_percent_of_the_mean_size": 42.9, "mean_absolute_difference_in_changes_between_members_as_percent_of_their_mean_size": 261.1}}}]}